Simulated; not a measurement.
{"formula": "Cu3Mn(PO4)4", "space_group": "Pm", "property": "magnetic ground state among collinear orders", "method": {"name": "r²SCAN+U (U = 1.7 eV on Mn)", "program": "dft", "known_error": "On oxides and halides with a U in our tests, it told rightly whether a magnet has a net moment or is an antiferromagnet in 158 of 184, missed measured ordered moments by 0.3 μB on average, and gave an order to 10 of 11 that really have none. Its competing phases and elements may have used one too. Put on one zero, their energies agreed within 0.13 meV per atom in nine of ten, but about one magnetic run in fifty ended in another state."}, "notes": ["The moments are spins alone, and a site's is that within a sphere whose radius is about 0.4 of its atom's shortest bond.", "The polarisation is averaged over about 0.1 eV.", "Moments that are too large can reverse the polarisation's sign, as they do in iron.", "r²SCAN binds monovalent Cu in oxides too weakly against divalent Cu and the metal, by about 0.1 eV for each Cu atom in our test against measurement. So it makes Cu₂O unstable against CuO and Cu, though the real one is stable."], "caution": "Some of these results are doubtful; see the notes after them.", "values": {"magnetic_order": "ferromagnetic", "kind_of_order_is_decided_in_this_method": false, "net_moment_μB_per_formula_unit": 3.99, "magnetisation_T": 0.15, "site_moments_μB": {"Mn": 3.29}, "spin_polarisation_at_fermi_level_percent": 59, "list_of_orders": [{"order": "spins opposed in all of the Mn–Mn pairs at 5.14 Å, all at 5.95 Å and all at 9.88 Å", "energy_meV_per_magnetic_atom": -3.1}, {"order": "spins opposed in none of the Mn–Mn pairs at 5.14 Å, all at 5.95 Å and none at 9.88 Å", "energy_meV_per_magnetic_atom": -2.2}, {"order": "spins opposed in all of the Mn–Mn pairs at 5.14 Å, none at 5.95 Å and none at 9.88 Å", "energy_meV_per_magnetic_atom": -0.5}, {"order": "parallel spins", "energy_meV_per_magnetic_atom": 0}]}, "structure": {"cell": {"a": 5.135, "b": 5.955, "c": 9.879, "beta": 92.03}, "sites": [["Cu", "1a", 0, 0, 0], ["Cu", "1a", 0.2352, 0, 0.4997], ["Cu", "1b", 0.5006, 0.5, 0.8755], ["Mn", "1b", 0.7923, 0.5, 0.3861], ["P", "1a", 0.4185, 0, 0.8026], ["P", "1a", 0.8101, 0, 0.2947], ["P", "1b", 0.3229, 0.5, 0.576], ["P", "1b", 0.9384, 0.5, 0.076], ["O", "1a", 0.1066, 0, 0.3264], ["O", "1a", 0.1262, 0, 0.8283], ["O", "1a", 0.4498, 0, 0.6481], ["O", "1a", 0.7798, 0, 0.1393], ["O", "1b", 0.2786, 0.5, 0.7287], ["O", "1b", 0.6129, 0.5, 0.5513], ["O", "1b", 0.6419, 0.5, 0.0485], ["O", "1b", 0.9868, 0.5, 0.2297], ["O", "2c", 0.0776, 0.3009, 0.0096], ["O", "2c", 0.167, 0.3048, 0.5061], ["O", "2c", 0.5695, 0.1983, 0.8677], ["O", "2c", 0.673, 0.2023, 0.356]], "relaxed_in": "r²SCAN+U (U = 1.7 eV on Mn)", "starting_structure": "a calculated one from the Alexandria database"}, "ground_state": {"method": "r²SCAN+U", "program": "dft", "energy_above_hull_meV_per_atom": 70}, "notes_on_the_results": {"notes": ["By their coarse meshes of k-points, the list's energies can be several meV off.", "In a separate calculation of its elastic constants at 0 K, a strain lowered the structure's energy, so it came out mechanically unstable. These values are for it undistorted.", "The magnetic order is undecided, since the lowest states are too close to rank with confidence. One of them has opposed spins and no net moment, and the values are for another.", "No state is clearly lower than this one, of those found from 14 collinear starts. The list's distances and energies, per Mn, are from rougher runs with fewer k-points, on the structure relaxed from parallel spins. With the full k-points, and relaxed only where that promised a gain, the best other state lies 3.2 meV per Mn lower. That is so slight that parallel spins are shown by convention. The list leaves out further states, from +0.1 up.", "The electrons with a U may settle in several states, and this is the lowest that a search found in this cell.", "The minority spin has a gap of 0.22 eV, with the Fermi level within 0.05 eV of its upper edge.", "The crystal comes out as a metal with its U, which suits insulators: a U favours moments, and an order of charges or orbitals that would open a gap can be missed."]}}